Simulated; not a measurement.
{"formula": "CuSeS", "space_group": "P2_13", "property": "plasma frequency and Fermi velocity", "method": {"name": "r²SCAN", "program": "The DFT code and BoltzTraP2 26.3.1", "known_error": "In our tests on 28 metals, its plasma frequencies missed the measured ones by 13% in the median and were mostly too high, most of all in the magnets Fe and FeSn, at 1.7 and 2.6 times the measured."}, "notes": ["BoltzTraP2 interpolated the bands from 425 irreducible k-points. The sums over the Fermi surface are at 300 K, without spin–orbit coupling. The plasma frequency is Drude's, unscreened. All electrons are taken to have one mean free path λ, which isn't calculated. Correlations that make electrons heavier are left out."], "values": {"plasma_frequency_eV": 3.95, "rms_fermi_velocity_1e5_m_per_s": 4.41, "resistivity_times_mean_free_path_1e-16_ohm_m2": 14.3}, "structure": {"cell": {"a": 5.962}, "sites": [["Cu", "4a", 0.0122, 0.0122, 0.0122], ["Se", "4a", 0.3916, 0.3916, 0.3916], ["S", "4a", 0.6032, 0.6032, 0.6032]], "relaxed_in": "r²SCAN", "starting_structure": "a calculated one from the Alexandria database"}, "ground_state": {"method": "r²SCAN", "program": "dft", "energy_above_hull_meV_per_atom": 58, "magnetic_order": "none"}, "notes_on_the_results": {"notes": ["On their own k-mesh, these sums have 0.54 states per eV and atom at the Fermi level."]}, "run_times": {"this_property": ["r²SCAN single point with band energies (12 atoms, 250 k-points, bands at 35 k-points): 31 s on 4 vCPUs (Intel Xeon).", "r²SCAN single point with band energies, 6 runs (12 atoms, 250 k-points): from 12 s (bands at 69 k-points) to 58 s (bands at 320 k-points) on 16 vCPUs (Intel Xeon), summing to 3.6 min.", "BoltzTraP2, band interpolation and Boltzmann transport, 4 runs (12 atoms, 5 bands): from 4 s (35 irreducible k-points) to 7 s (425 irreducible k-points) on 4 vCPUs (AMD EPYC), summing to 21 s.", "Together these used 61 vCPU-minutes."]}}